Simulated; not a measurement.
{"formula": "LaV3O9", "space_group": "P2_1/m", "property": "vacancy", "of": {"defect": "V vacancy", "site": ["V", "4f", 0.4441, 0.5725, 0.3011], "charge": 0}, "method": {"name": "r²SCAN supercell, relaxed in a fixed cell", "program": "dft", "known_error": "In 25 pure metals the vacancy's energy was 0.3 eV from the measured one on average and up to 1.1 eV off, and five vacancies other than O's in compounds with a gap were 0.2 to 1.1 eV too low; no alloy or metallic compound was checked, and of magnetic compounds only two oxides, whose O vacancies were 0.3 and 0.9 eV too high."}, "notes": ["It is in a supercell of 104 atoms that repeats every 11.3 Å.", "In the compound the chemical potential of V is at most its element's, and wherever it is lower, the vacancy costs less by as much.", "Only the neutral defect was calculated, though in a crystal with a gap a charged one may cost less.", "An element's sites are numbered in the order in which the structure lists them.", "The remaining notes are on the crystal's structure and ground state.", "In our tests on thirteen oxides of pentavalent V, the gap in r²SCAN was from 13% narrower than the measured one to 30% wider, and more often wider."], "values": {"formation_energy_with_its_atom_put_in_its_element_eV": 10.91, "the_same_with_no_atom_moved_eV": 16.77, "element_as": "bcc V (space group Im-3m)", "change_of_net_moment_muB": 1.0}, "structure": {"cell": {"a": 4.974, "b": 9.489, "c": 7.44, "beta": 100.25}, "sites": [["La", "2e", 0.0784, 0.25, 0.0009], ["V", "2e", 0.7358, 0.25, 0.3487], ["V", "4f", 0.4441, 0.5725, 0.3011], ["O", "2e", 0.0654, 0.25, 0.3532], ["O", "2e", 0.6141, 0.25, 0.125], ["O", "2e", 0.7165, 0.25, 0.723], ["O", "4f", 0.2227, 0.0089, 0.1442], ["O", "4f", 0.2817, 0.1096, 0.7815], ["O", "4f", 0.3883, 0.5926, 0.5598]], "relaxed_in": "r²SCAN", "starting_structure": "a calculated one from the Materials Project"}, "ground_state": {"method": "r²SCAN", "program": "dft", "energy_above_hull_meV_per_atom": 15, "magnetic_order": "none"}, "notes_on_the_results": {"notes": ["Of the sites that DFT relaxed, the cheapest is V2.", "Relaxing moves the nearest atoms: 3 O by between 1.05 Å inwards and 0.04 Å outwards. The distances that shorten by 0.4 Å or more, to under 3.6 Å, are 1 O–O from 2.68 to 1.19 Å, 1 O–O from 2.64 to 1.73 Å, 1 O–V from 4.39 to 3.12 Å, 1 O–O from 3.20 to 2.71 Å, 1 O–O from 3.36 to 2.94 Å and 1 O–O from 4.50 to 2.97 Å.", "The crystal's gap in r²SCAN is 2.93 eV, and the vacancy leaves 2.0 empty states in it, about 1.9 eV above the valence band, and 1.0 empty states in it, about 2.4 eV above the valence band.", "A learned potential (PET-OMat) gave DFT its first guesses. It also pushed the atoms around this vacancy to look for other minima, and the lowest that it reached in that way led DFT to the form that counts. Such a search can miss a still lower one. From the undistorted crystal, DFT reached the same energy. 12 further starting structures for DFT had a new bond or two between the vacancy's anions. Those gave no clearly lower form. Also relaxed: V2 from its first guess, 0.17 eV higher (its largest move is O's 1.21 Å and its shortest new contact is O–O at 1.20 Å); V1 from a pushed guess, 0.35 eV higher (its largest move is O's 1.55 Å and its shortest new contact is O–O at 1.28 Å); V1 from a starting structure with bonded anions, 0.68 eV higher (its largest move is O's 1.69 Å and its shortest new contact is O–O at 1.25 Å); V1 from its first guess, 0.86 eV higher; V1 from a starting structure with bonded anions, 1.07 eV higher; V2 from a starting structure with bonded anions, 1.37 eV higher; V1 from a starting structure with bonded anions, 1.61 eV higher; V2 from a starting structure with bonded anions, 1.88 eV higher; V1 from a starting structure with bonded anions, 2.12 eV higher; V2 from a starting structure with bonded anions, 4.44 eV higher."]}, "run_times": {"this_property": ["The learned potential PET-OMat, relaxations of a supercell with a vacancy (103 atoms, 2 defect positions): 7.0 min on 16 vCPUs (Intel Xeon).", "r²SCAN relaxation in a fixed cell, 37 runs (4 k-points): from 32 s (104 atoms, 7 steps) to 2.8 min (103 atoms, spin-polarised, 16 steps) on 16 vCPUs (AMD EPYC), summing to 59 min.", "r²SCAN single point, 39 runs (103 atoms, spin-polarised): from 32 s (4 k-points) to 83 s (12 k-points) on 16 vCPUs (AMD EPYC), summing to 30 min.", "r²SCAN single point, 2 runs (26 atoms): 12 s (16 k-points) and 18 s (48 k-points) on 4 vCPUs (AMD EPYC).", "Together these used 26 vCPU-hours.", "Its runs, timed or not, include those on the perfect crystal, but not any shared ones behind its element's energy."]}}